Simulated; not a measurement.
{"material": "amorphous As₃₁Se₅₂Te₁₇", "nominal_atomic_percent": {"As": 31.0, "Se": 52.0, "Te": 17.0}, "how_its_cells_were_made": "A learned potential (a NEP) cooled 6 melts of about 100 atoms (starting temperature 1200 K) at 0.7 K/ps, under 0.3 GPa, and another, PET-MAD, annealed them. VASP, in r²SCAN+rVV10 without spin, then relaxed each glass's atoms and volume at 0 K. The melts were cooled under a load, which was chosen to bring six trial glasses near their measured densities. So fast a quench leaves more disorder than a real glass has, and the composition may really crystallise or unmix.", "cell": "Number 4 of 5. One cell's values scatter about the glass's.", "atoms_in_the_cell": {"As": 30, "Se": 51, "Te": 17}, "structure": {"method": "A learned potential's quench, last relaxed in r²SCAN+rVV10 by our DFT code.", "cubic_cell_side_angstrom": 14.527, "positions_angstrom": {"As": [[14.28, 1.66, 0.28], [8.89, 11.08, 13.59], [1.44, 6.85, 9.65], [5.69, 13.76, 13.55], [13.55, 11.15, 6.79], [4.7, 13.4, 8.22], [7.24, 11.34, 9.83], [7.65, 9.12, 5.04], [13.05, 9.49, 10.03], [1.81, 10.64, 9.7], [7.65, 6.25, 12.48], [4.78, 14.25, 4.69], [1.54, 0.17, 9.65], [10.87, 7.64, 12.01], [9.15, 11.55, 7.08], [14.26, 2.7, 8.24], [13.69, 4.75, 5.19], [11.93, 12.25, 5.21], [7.73, 2.4, 7.8], [3.05, 12.51, 11.93], [12.84, 13.28, 13.08], [5.92, 8.4, 10.53], [5.13, 6.7, 5.66], [0.93, 5.45, 2.28], [9.25, 13.55, 13.43], [4.79, 4.07, 8.18], [10.83, 1.42, 5.65], [6.14, 3.36, 13.87], [1.74, 0.77, 2.84], [0.69, 10.22, 13.25]], "Se": [[9.64, 8.04, 5.98], [6.57, 4.23, 11.68], [8.03, 7.29, 10.3], [2.14, 1.28, 0.54], [5.43, 1.82, 7.45], [14.03, 9.56, 5.05], [5.21, 12.34, 6.09], [7.87, 9.73, 8.1], [8.42, 1.83, 5.52], [4.37, 6.96, 9.2], [1.05, 6.12, 4.62], [10.88, 10.5, 0.32], [7.43, 14.02, 11.89], [11.26, 2.39, 7.8], [2.83, 2.48, 4.1], [0.77, 5.48, 7.99], [4.0, 0.2, 12.07], [10.99, 13.81, 6.83], [4.16, 4.62, 0.1], [13.92, 0.87, 12.57], [1.45, 12.45, 13.81], [8.03, 13.2, 8.5], [4.87, 11.53, 13.17], [4.84, 11.31, 9.39], [2.04, 2.49, 9.08], [1.03, 8.78, 8.33], [7.46, 11.73, 0.91], [4.26, 8.43, 7.2], [4.01, 7.5, 3.63], [13.87, 0.29, 8.73], [7.31, 4.94, 0.76], [2.45, 9.44, 11.75], [10.85, 13.73, 11.68], [14.2, 3.96, 14.14], [3.68, 4.88, 6.18], [13.07, 6.62, 12.09], [11.08, 9.93, 11.34], [13.45, 4.2, 2.8], [11.84, 10.0, 8.01], [13.52, 13.75, 4.19], [12.49, 4.98, 10.44], [3.26, 13.37, 3.01], [0.05, 2.54, 5.83], [14.21, 11.6, 10.37], [5.74, 7.74, 12.82], [2.35, 13.52, 7.71], [5.89, 1.12, 1.84], [11.85, 13.69, 0.72], [7.14, 4.73, 7.88], [6.75, 14.0, 3.34], [8.43, 11.39, 4.74]], "Te": [[8.12, 8.21, 2.63], [14.1, 7.53, 1.32], [1.38, 11.18, 4.35], [13.82, 12.46, 2.03], [11.09, 6.99, 4.14], [3.94, 9.91, 4.63], [10.37, 4.78, 7.33], [9.88, 4.36, 0.76], [10.25, 2.56, 13.27], [10.13, 4.2, 11.02], [9.88, 4.5, 4.58], [1.19, 3.74, 12.02], [10.43, 8.01, 0.08], [3.08, 5.64, 12.57], [1.71, 9.21, 0.92], [6.1, 9.64, 1.47], [5.2, 3.12, 3.19]]}}, "density": {"method": "The volume that VASP's r²SCAN+rVV10 gave after the learned potential's quench.", "known_error": "It was about 4% under the measured density in 32 chalcogenide glasses and films.", "g_per_cm3": 4.57}, "thermal_conductivity": {"method": "Calculated by the harmonic theory of Allen and Feldman, in r²SCAN+rVV10 without spin, by our plane-wave PAW DFT code. That relaxed the cell's atoms again at its volume, to 0.003 eV/Å, and found its force constants by perturbation theory, at 300 eV and Γ. They were interpolated to 4×4×4 wavevectors, with the long-ranged forces of the Born charges. A mode's diffusivity sums its couplings to the others by the heat flux, and we gave that sum's delta function a Gaussian's standard deviation of 0.35 meV, which is four spacings of the lower half of the modes. The modes have Bose–Einstein statistics, and the structure is frozen at every temperature. Anharmonicity, the long free paths of sound waves, any electrons' heat and a film's interfaces are left out.", "known_error": "It usually reads low, and it failed its check on changes. For about 35 chalcogenide glasses and films at room temperature, it gave a median of about 0.75 of the measured value, and 0.6 to 1.15 for eight in ten. Most bulk selenides read about 0.7, as did Ge₂Sb₂Te₅, the best-measured film, while one laboratory's films and two Te-rich glasses mostly read high. It followed the changes among bulk Ge–Ga–Se glasses, but among like tellurides it did worse than assuming none. Other temperatures are unchecked, and many such glasses soften or crystallise below 600 K.", "at_300_k_w_per_m_k": 0.141, "along_x_y_and_z_at_300_k_w_per_m_k": [0.149, 0.142, 0.132], "by_temperature_w_per_m_k": {"100 K": 0.129, "150 K": 0.136, "200 K": 0.139, "250 K": 0.14, "300 K": 0.141, "400 K": 0.142, "500 K": 0.142, "600 K": 0.143}}, "dielectric_response": {"method": "Perturbation theory in r²SCAN+rVV10 by our DFT code, on one shifted k-point, with the ions' part from the harmonic modes at Γ. One soft mode can dominate that part in a cell.", "known_error": "These weren't checked against measurements, and defect levels in a quenched cell's gap can inflate them. In 99 chalcogenide cells the electronic constant was a median 6% above that of a method in VASP, and the static one 9%. In this cell, the program warned that the k-points may be too few for this response.", "electronic_dielectric_constant": 9.83, "static_dielectric_constant": 15.1, "mean_born_charges_e": {"As": 1.85, "Se": -1.17, "Te": 0.24}}, "notes_on_the_results": {"remarks": ["One melt gave no relaxation. The relaxation stalled."]}, "run_times": ["r²SCAN+rVV10 relaxation, perturbation theory with a field and Allen–Feldman sums in our DFT code (98 atoms): 1,197 s on 16 vCPUs (AMD EPYC)."]}